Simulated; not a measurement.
{"formula": "Ba2(O2)F2", "space_group": "C2/m", "property": "phonon spectrum", "method": {"name": "harmonic phonons by finite displacements in r²SCAN", "program": "The DFT code for the forces and phonopy 4.13 for the interpolation, with our own scripts for the force constants and sums", "known_error": "In our tests of r²SCAN on insulators without moments, the highest optical frequency at Γ, without any longitudinal shift, was typically 1.3% from the measured one (91 crystals) and the entropy at 298 K 1.2% (62), with nine in ten within about 6 and 4%, but one soft polar mode was 30% too low."}, "notes": ["The force constants are from frozen waves at 14 distinct wavevectors, on a superlattice that is at least 16 Å across.", "The LO–TO splitting is from Born charges and ε∞ found by perturbation theory with r²SCAN.", "The sums over the modes are given whether or not the crystal survives to each temperature, and leave out anharmonicity and thermal expansion.", "An instability between the calculated wavevectors could be missed, as could a weak one to a uniform strain.", "The Debye temperature is that of a Debye spectrum with the same mean frequency, and can lie far from the usual one, which rests on the sound waves.", "Wavevectors q are in the reciprocal axes of the conventional cell.", "The remaining notes are on the crystal's structure and ground state.", "The gap in r²SCAN is typically 20 to 30% too narrow, by our tests."], "caution": "Some of these results are doubtful; see the notes after them.", "values": {"has_imaginary_modes": false, "highest_frequency_cm-1": 883, "optical_frequencies_at_gamma_cm-1": [67, 83, 135, 161, 167, 180, 181, 188, 208, 217, 236, 239, 282, 319, 881], "frequencies_at_zone_boundary_cm-1": {"q = (0, 0, 1/2)": [40, 41, 52, 67, 100, 110, 135, 168, 179, 180, 207, 212, 235, 240, 283, 325, 351, 881], "q = (1/2, 1/2, 1/2)": [50, 56, 72, 86, 124, 136, 162, 163, 177, 194, 197, 206, 223, 238, 268, 281, 323, 882], "q = (1, 0, 0)": [52, 87, 108, 110, 111, 117, 149, 151, 173, 197, 197, 207, 236, 243, 243, 269, 311, 882], "q = (1/2, 1/2, 0)": [53, 74, 91, 106, 125, 126, 143, 165, 169, 196, 197, 204, 219, 236, 278, 287, 319, 882], "q = (1, 0, 1/2)": [71, 78, 92, 104, 116, 122, 150, 173, 174, 186, 199, 205, 225, 233, 242, 269, 320, 883]}, "dispersion_cm-1": {"(ζ, 0, 0)": {"ζ = 0": [0, 0, 0, 67, 83, 135, 161, 180, 181, 182, 194, 208, 236, 239, 282, 303, 363, 881], "ζ = 1/4*": [16, 26, 49, 74, 89, 132, 156, 175, 180, 187, 195, 207, 235, 240, 281, 295, 357, 882], "ζ = 1/2": [35, 54, 88, 94, 102, 126, 140, 165, 177, 192, 198, 203, 233, 241, 276, 276, 340, 882], "ζ = 3/4*": [47, 77, 100, 111, 118, 119, 131, 158, 174, 196, 199, 204, 234, 242, 254, 271, 321, 882], "ζ = 1": [52, 87, 108, 110, 111, 117, 149, 151, 173, 197, 197, 207, 236, 243, 243, 269, 311, 882]}, "(0, ζ, 0)": {"ζ = 0": [0, 0, 0, 67, 83, 135, 161, 167, 180, 188, 198, 217, 236, 239, 282, 319, 335, 881], "ζ = 1/4*": [17, 43, 72, 92, 93, 136, 151, 166, 175, 189, 197, 204, 234, 235, 282, 317, 321, 882], "ζ = 1/2": [51, 77, 104, 113, 117, 125, 134, 160, 169, 191, 202, 203, 232, 233, 280, 291, 306, 883], "ζ = 3/4*": [69, 89, 95, 103, 120, 126, 141, 156, 177, 194, 204, 212, 222, 236, 262, 273, 308, 883], "ζ = 1": [52, 87, 108, 110, 111, 117, 149, 151, 173, 197, 197, 207, 236, 243, 243, 269, 311, 882]}, "(0, 0, ζ)": {"ζ = 0": [0, 0, 0, 67, 83, 135, 161, 167, 180, 181, 208, 209, 236, 239, 282, 308, 359, 881], "ζ = 1/8*": [13, 14, 28, 65, 81, 135, 157, 167, 180, 181, 208, 210, 236, 239, 282, 311, 358, 881], "ζ = 1/4*": [25, 26, 54, 61, 78, 134, 144, 167, 180, 181, 208, 211, 236, 240, 283, 316, 356, 881], "ζ = 3/8*": [35, 36, 56, 69, 83, 126, 135, 168, 179, 180, 207, 212, 235, 240, 283, 322, 353, 881], "ζ = 1/2": [40, 41, 52, 67, 100, 110, 135, 168, 179, 180, 207, 212, 235, 240, 283, 325, 351, 881]}}, "density_of_states": {"bin_width_cm-1": 50, "percent_of_modes": [4, 16, 17, 22, 18, 10, 6, 0, 0, 0, 0, 0, 0, 0, 0, 0, 0, 6]}, "mean_frequency_cm-1": 213, "mean_frequency_by_element_cm-1": {"Ba": 108, "O": 324, "F": 208}, "debye_temperature_of_the_mean_frequency_K": 409, "widest_gap_cm-1": 502, "branch_groups": [{"branches": 17, "range_cm-1": [0, 379], "kinetic_energy_percent": {"Ba": 35, "F": 35, "O": 29}}, {"branches": 1, "range_cm-1": [881, 883], "kinetic_energy_percent": {"O": 100}}], "zero_point_energy_meV_per_atom": 39.7, "vibrational_free_energy_meV_per_atom": {"50 K": 39, "100 K": 35, "200 K": 17, "298 K": -11, "600 K": -138, "1000 K": -365}, "vibrational_entropy_J_per_K_mol_atoms": {"50 K": 3.6, "100 K": 10.8, "200 K": 23.1, "298 K": 31.7, "600 K": 48.0, "1000 K": 60.5}, "isochoric_heat_capacity_J_per_K_mol_atoms": {"50 K": 6.6, "100 K": 14.4, "200 K": 20.4, "298 K": 22.4, "600 K": 24.1, "1000 K": 24.6}, "isochoric_specific_heat_at_298_K_J_per_g_K": 0.389, "mean_on_site_force_constant_N_per_m": {"Ba": 115, "O": 163, "F": 52}, "rms_displacement_along_one_axis_at_298_K_Å": null, "rms_displacement_along_one_axis_at_0_K_Å": null, "rms_displacement_by_axis_at_298_K_Å": null}, "structure": {"cell": {"a": 6.903, "b": 4.712, "c": 6.966, "beta": 93.76}, "sites": [["Ba", "4i", 0.1976, 0, 0.7599], ["O", "4g", 0, 0.342, 0], ["F", "4i", 0.1824, 0, 0.3742]], "relaxed_in": "r²SCAN", "starting_structure": "a calculated one from the Open Quantum Materials Database"}, "ground_state": {"method": "r²SCAN", "program": "dft", "energy_above_hull_meV_per_atom": 43, "magnetic_order": "none"}, "notes_on_the_results": {"notes": ["No mode is imaginary at the wavevectors that were calculated. Between them the interpolation dips to 7i cm⁻¹ in a few modes, which is probably its own error.", "The optical frequencies at Γ are without the shift of the longitudinal modes, which takes none above the highest.", "The zone's boundary is listed only where a wave doubles the cell. The softest mode there has 73% of its kinetic energy on Ba, 14% on O and 13% on F, and moves the atoms mostly along b. O moves furthest.", "The displacements are unsettled and may be far off, and the sums at 50 to 200 K are less sure than the rest, since they rest on the longest waves, which the interpolation makes too soft.", "The dispersion's lines are in the reciprocal axes of the conventional cell, and run from Γ up to the wave that doubles the primitive cell. A point with * is interpolated, which is least sure for the lowest branches, and can make a real mode imaginary. At ζ = 0 the longitudinal modes have their shift for that direction. Here the interpolation may well make the lowest modes too soft.", "The remaining notes are on the crystal's structure and ground state.", "Another structure of this formula, one from OQMD in space group C2/m too but with its atoms arranged differently, lies 25 meV per atom below the crystal."]}, "run_times": {"this_property": ["r²SCAN single point, 50 runs: from 8 s (6 atoms, 128 k-points) to 20 s (12 atoms, 64 k-points) on 4 vCPUs (AMD EPYC), summing to 12 min.", "r²SCAN single point, 58 runs (24 atoms, 32 k-points): 6 to 14 s each on 16 vCPUs (AMD EPYC), summing to 11 min.", "r²SCAN DFPT permittivity and Born charges with their ground state (6 atoms, 96 k-points, further k-points of its own for the field's response): 8 s on 16 vCPUs (AMD EPYC).", "phonopy, phonon spectrum and thermal properties from given force constants (6 atoms): 2 s on 4 vCPUs (AMD EPYC).", "phonopy, phonon density of states from given force constants (6 atoms): 2 s on 4 vCPUs (AMD EPYC).", "phonopy, phonon dispersion from given force constants (6 atoms): 1 s on 4 vCPUs (AMD EPYC).", "Together these used 3.6 vCPU-hours."]}}